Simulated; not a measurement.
{"formula": "SrWON2", "space_group": "P1", "property": "point defect", "of": {"defect": "interstitial H"}, "method": {"name": "HSE06 supercell at one k-point, with the atoms held where r²SCAN left them after a search in PBEsol, and corrected for its size", "program": "VASP 6.6.1, with our DFT code for the band gap and the permittivities, and pydefect 0.10.1 for the correction", "known_error": "Hydrogen's levels were 0.09 eV from measured ones on average in eight semiconductors."}, "notes": ["Charges from +1 to −1 were calculated, in a supercell of 60 atoms whose images lie 9.7 Å apart. There, at one mean-value k-point, away from Γ, VASP relaxed twelve defect structures with PBEsol, and then, with r²SCAN, the best at each charge that the defect held. A relaxation stops, often at its first step in the second functional, once it is predicted to gain under 4 meV more in the first or 8 meV in the second, and that gain is counted. One that runs out of steps may have up to 50 meV left. The size correction (after Kumagai and Oba) uses a static permittivity of 26 to 74 by axis.", "Only its likeliest places were calculated, so a lower one may have been missed. Only the nearest neighbours are listed, so longer bonds may be left out.", "A shallow level's depth isn't the hybrid's own, since the model takes its mass and permittivity from the study in r²SCAN."], "caution": "Some of these results are doubtful; see the notes after them.", "structure": {"cell": {"a": 5.613, "b": 5.664, "c": 9.802, "alpha": 74.53, "beta": 73.71, "gamma": 60.72}, "sites": [["Sr", "1a", 0, 0, 0], ["Sr", "1a", 0.2345, 0.2729, 0.2445], ["Sr", "1a", 0.4874, 0.5349, 0.4836], ["Sr", "1a", 0.7432, 0.7678, 0.7451], ["W", "1a", 0.1028, 0.1576, 0.6115], ["W", "1a", 0.386, 0.3946, 0.8575], ["W", "1a", 0.6352, 0.6164, 0.1075], ["W", "1a", 0.8409, 0.9211, 0.3731], ["O", "1a", 0.2469, 0.7507, 0.2658], ["O", "1a", 0.2693, 0.1867, 0.7797], ["O", "1a", 0.4949, 0.0039, 0.036], ["O", "1a", 0.773, 0.7159, 0.2675], ["N", "1a", 0.0091, 0.5044, 0.5214], ["N", "1a", 0.2609, 0.7146, 0.7431], ["N", "1a", 0.4762, 0.5272, 0.0013], ["N", "1a", 0.5114, 1.0057, 0.5053], ["N", "1a", 0.7396, 0.2472, 0.2466], ["N", "1a", 0.7596, 0.2258, 0.7665], ["N", "1a", 0.9836, 0.507, 1.0007], ["N", "1a", 0.9972, 0.029, 0.4967]], "relaxed_in": "r²SCAN", "starting_structure": "a calculated one from the Open Quantum Materials Database"}, "values": {"host_band_gap_eV": 1.41, "stable_charges": [1, 0], "transition_levels": [{"charges": "+1/0", "above_valence_band_eV": 1.41, "below_conduction_band_eV": 0.0, "kind": "shallow donor"}]}, "ground_state": {"method": "r²SCAN", "program": "our DFT code", "energy_above_hull_meV_per_atom": 0, "magnetic_order": "none"}, "notes_on_the_results": {"notes": ["VASP then ran HSE06 on four of the defect's structures and on the perfect cell, with the atoms held. Those are the states that were stable in r²SCAN or might become so, and the hybrid hasn't tested any other charge. The valence-band top is the perfect cell's highest level, moved by r²SCAN's step from its k-point to the true top, and the gap of 1.4 eV is HSE06's by our DFT code. These values leave out spin–orbit coupling, which narrows the ground state's gap by 0.02 eV.", "As the Fermi level rises through the gap, the defect's charge goes from +1 to 0. (+1/0) is shallow: no deeper state of its electron was found, and a hydrogen-like model with a calculated band mass of 0.61 free-electron masses binds it by under 0.01 eV. No negative state was found to be stable in the gap (though the crossing (+1/−1) lies only 0.09 eV inside the conduction band).", "Counting from the valence-band top, the study from r²SCAN's energies, in the same gap, has (+1/0) shallow, under 0.01 eV from the conduction-band bottom by a hydrogen-like model.", "At a charge of +1, it has 1 N at 1.02 Å.", "These further numbers aren't settled. Another state at a charge of 0 isn't counted, since some of the charge is in a band. If it is counted, then by HSE06's own states, at +1, 0 and −1, (+1/0) lies 0.23 eV inside the conduction band. The energy of so spread an electron depends on the cell. At its one k-point, the perfect crystal's lowest empty level lies 0.50 eV above the conduction-band bottom, and the electron gains up to 0.17 eV by exchange with itself.", "The remaining notes are on the crystal's structure and ground state.", "At its size, the gap in r²SCAN is typically 20 to 40% too narrow, by our tests, and can be under half the real one."]}, "run_times": {"this_property": ["Our DFT code, r²SCAN single point (20 atoms, 32 k-points): 16 s on 4 vCPUs (AMD EPYC).", "Our DFT code, HSE06 single point with band energies (20 atoms, 75 k-points, bands at 1 k-point): 3.2 min on 32 vCPUs (AMD EPYC).", "Our DFT code, r²SCAN single point with band energies (20 atoms, 75 k-points, bands at 4 k-points): 12 s on 16 vCPUs (AMD EPYC).", "Our DFT code, r²SCAN DFPT Γ-point phonons, permittivity and Born charges with their ground state (20 atoms, 108 k-points, further k-points of its own for the field's response): 4.7 min on 16 vCPUs (AMD EPYC).", "pydefect, finite-size charge corrections, 14 runs: 2 to 3 s each on 4 vCPUs (Intel Xeon), summing to 29 s.", "Its runs, timed or not, include those on the perfect crystal, and the semilocal search for the defect's structures."]}}